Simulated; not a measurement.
{"material": "amorphous Si₂₂Ge₁₉Se₄₅S₁₄", "family": "infrared chalcogenide glasses", "design": {"base": "Se", "second": "Si", "second_percent": 22, "third": "Ge", "third_percent": 19, "fourth": "S", "fourth_percent": 14}, "nominal_atomic_percent": {"Ge": 19.0, "S": 14.0, "Se": 45.0, "Si": 22.0}, "method": "One cell of this glass, which learned potentials quenched from the melt and DFT then relaxed. One cell's values scatter about the glass's. The melts were cooled under a load, which was chosen to bring six trial glasses near their measured densities. So fast a quench leaves more disorder than a real glass has, and the composition may really crystallise or unmix. VASP then calculated the cells in r²SCAN+rVV10 at one k-point, without spin. A cell counts as relaxed if no force is over 0.15 eV/Å. A learned potential proposes how the ions follow a strain or a field, and directions in which it slides are pinned. That can leave one cell's modulus a fifth too high. The moduli are Voigt's averages, an upper bound. Neighbours are counted within 0.4 Å of the sum of their covalent radii but not across four-membered rings, and their means are over the atoms. The mean bond length averages each kind of bond's median. The formation energy is from the elements' crystals and molecules, whose runs had their own cutoff and k-meshes, with no correction. The electrons' responses are plain r²SCAN's. The spectrum is of independent electrons on a finer mesh, with the empty bands raised by HSE06's shift. Tauc's line is fitted where α is 100,000 to 400,000 per cm. The index is at 1550 nm, from that spectrum alone. The index leaves out the defects' absorption, below the Tauc gap or under 0.25 eV in r²SCAN. A nearly gapless cell's index can be a fifth from the others'.", "check_against_measurements": {"summary": "Against measurements on chalcogenide films and glasses, this method's mean error, and its root-mean-square error in a change, were: density 3% low and 4% (32 cases, and 1 with no value); Young's modulus 14% low and 20% (32 cases); index 7% high and 11% (18 cases); dielectric constant κ 4% high and 24% (8 cases, and 2 with no value); Tauc gap 22% low and 29% (27 cases). Over amorphous materials of all sorts, they were 1% high and 2% for 50 bond lengths, and 1% high and 13% for 53 coordination numbers. Between like materials the Tauc gap did no better than predicting no change. There were too few cases to judge dielectric constant κ. No formation energy or thermal conductivity was compared.", "properties": {"density": {"bar": "met", "least_change_taken_as_resolved": "10%"}, "Young's modulus": {"bar": "missed, with an error in a change of 20%, against a bar of 13% and 44% for predicting no change", "least_change_taken_as_resolved": "22%"}, "refractive index": {"bar": "missed, with an error in a change of 11%, against a bar of 3.5% and 22% for predicting no change", "least_change_taken_as_resolved": "13%"}, "mean bond length": {"bar": "missed, with an error in a change of 2.7% among films, against a bar of 2% and 22% for predicting no change", "least_change_taken_as_resolved": "4%"}, "mean coordination number": {"bar": "missed, with an error in a change of 13% (15% among films), against a bar of 10% and 69% for predicting no change", "least_change_taken_as_resolved": "17%"}}, "failed": {"Tauc gap, between like materials": "an error in a change of 29%, against a bar of 9% and 24% for predicting no change"}}, "atoms_in_the_cell": {"Ge": 19, "S": 14, "Se": 45, "Si": 22}, "density_g_per_cm3": 3.674, "youngs_modulus_gpa": 20.756, "mean_coordination": 2.82, "mean_bond_length_angstrom": 2.355, "formation_energy_ev_per_atom": -0.332, "bulk_modulus_gpa": 17.419, "shear_modulus_gpa": 7.974, "failures": [], "structure_from_the_learned_potential": {"cubic_cell_side_angstrom": 13.843, "positions_angstrom": {"Ge": [[0.93, 3.763, 0.375], [7.167, 5.164, 8.435], [5.179, 4.784, 6.883], [6.173, 8.036, 5.057], [5.777, 11.145, 10.457], [3.951, 0.958, 8.894], [2.858, 2.428, 4.546], [8.094, 1.943, 3.396], [2.066, 11.815, 11.085], [7.726, 4.354, 4.21], [4.182, 2.456, 6.74], [10.711, 2.867, 6.135], [13.247, 1.074, 3.464], [4.24, 11.501, 12.312], [4.378, 13.818, 13.257], [12.879, 3.587, 3.342], [4.764, 0.397, 1.905], [2.823, 0.367, 11.246], [13.679, 10.172, 0.497]], "S": [[4.53, 10.058, 8.91], [9.093, 9.359, 2.537], [7.189, 4.378, 13.299], [12.107, 7.245, 2.08], [0.386, 6.674, 13.566], [1.712, 10.971, 5.028], [6.386, 0.914, 12.794], [3.893, 3.528, 12.39], [0.335, 6.404, 7.685], [3.655, 6.508, 6.902], [10.034, 7.763, 5.269], [12.661, 8.31, 10.417], [0.853, 10.011, 8.324], [8.739, 2.041, 1.195]], "Se": [[5.424, 9.46, 2.288], [6.307, 2.978, 9.65], [6.04, 13.218, 9.033], [0.679, 1.957, 5.414], [4.229, 6.162, 0.856], [10.915, 10.484, 12.657], [2.608, 3.918, 9.202], [2.304, 7.495, 10.22], [5.493, 11.341, 5.757], [0.816, 1.623, 11.856], [1.681, 8.769, 2.233], [10.811, 5.448, 8.997], [9.165, 13.395, 11.698], [6.263, 1.297, 6.048], [10.535, 2.225, 10.814], [13.502, 4.74, 11.079], [10.703, 9.874, 8.171], [3.664, 9.23, 12.878], [13.048, 8.738, 5.229], [11.915, 0.118, 0.102], [7.903, 10.058, 10.465], [9.853, 13.806, 7.992], [2.694, 13.014, 7.662], [12.803, 12.451, 6.408], [9.181, 11.358, 5.435], [1.161, 5.018, 2.861], [8.617, 4.345, 6.433], [12.602, 12.763, 10.286], [5.214, 2.752, 1.943], [7.293, 8.421, 7.318], [11.666, 4.828, 4.847], [5.3, 6.262, 10.952], [1.252, 1.456, 1.564], [1.431, 12.142, 13.606], [8.676, 5.851, 2.611], [10.578, 6.605, 12.61], [6.745, 13.206, 2.959], [3.369, 13.801, 3.883], [13.087, 2.132, 8.455], [12.86, 11.308, 2.485], [5.615, 5.43, 4.564], [12.185, 3.855, 0.718], [7.527, 11.583, 0.228], [7.261, 7.931, 13.508], [10.174, 1.245, 4.32]], "Si": [[0.353, 9.978, 3.72], [11.991, 3.629, 9.775], [5.455, 13.419, 4.84], [0.316, 0.314, 13.645], [0.362, 6.919, 1.859], [0.444, 8.037, 9.057], [7.461, 9.556, 1.244], [2.321, 6.069, 8.452], [8.43, 7.74, 3.865], [4.567, 4.134, 10.438], [9.214, 9.287, 6.509], [5.222, 5.094, 12.936], [11.51, 0.725, 9.375], [10.688, 11.865, 7.05], [5.13, 8.213, 0.407], [8.771, 11.22, 12.216], [6.848, 2.464, 0.357], [4.603, 11.843, 7.784], [11.274, 12.69, 12.128], [0.111, 10.46, 6.391], [11.932, 6.356, 10.762], [12.206, 6.088, 0.257]]}}, "structure_relaxed_by_dft": {"cubic_cell_side_angstrom": 13.946, "positions_angstrom": {"Ge": [[1.008, 3.928, 0.225], [7.302, 5.166, 8.389], [5.259, 4.723, 6.898], [6.192, 7.921, 5.04], [5.842, 11.319, 10.612], [4.023, 1.017, 8.995], [2.597, 2.409, 4.64], [8.416, 1.647, 3.589], [2.08, 11.857, 11.247], [7.832, 4.133, 4.191], [4.127, 2.426, 6.76], [11.165, 3.607, 6.25], [13.034, 1.335, 3.421], [4.282, 11.573, 12.489], [4.438, 13.929, 13.41], [13.004, 3.891, 3.155], [4.695, 0.393, 1.93], [2.925, 0.299, 11.287], [13.787, 10.406, 0.507]], "S": [[4.588, 10.197, 9.086], [9.174, 9.283, 2.668], [7.31, 4.301, 13.503], [12.235, 7.466, 1.945], [0.4, 6.895, 13.524], [1.57, 11.167, 5.092], [6.504, 0.848, 13.041], [3.997, 3.456, 12.514], [0.382, 6.452, 7.723], [3.61, 6.346, 6.813], [10.024, 7.711, 5.458], [12.873, 8.356, 10.472], [0.876, 10.072, 8.341], [8.929, 1.978, 1.303]], "Se": [[5.532, 9.407, 2.308], [6.312, 2.928, 9.712], [6.036, 13.343, 9.074], [0.452, 1.771, 5.455], [4.321, 6.15, 0.844], [11.076, 10.602, 12.683], [2.629, 3.939, 9.332], [2.424, 7.548, 10.199], [5.271, 11.364, 5.838], [0.939, 1.617, 11.779], [1.606, 9.061, 2.165], [10.901, 5.538, 9.004], [9.294, 13.547, 11.954], [6.114, 1.213, 5.981], [10.448, 2.27, 10.763], [13.527, 4.729, 11.123], [10.686, 9.804, 8.295], [3.792, 9.248, 12.972], [13.074, 8.857, 5.218], [12.152, 0.196, 0.026], [7.974, 10.246, 10.615], [9.792, 13.784, 8.112], [2.647, 13.15, 7.82], [12.71, 12.472, 6.53], [9.061, 11.317, 5.648], [1.24, 5.214, 2.683], [8.582, 3.998, 6.53], [12.68, 12.916, 10.313], [5.347, 2.698, 2.058], [7.19, 8.331, 7.39], [12.035, 5.332, 4.682], [5.394, 6.212, 11.112], [1.374, 1.701, 1.412], [1.543, 12.359, 13.755], [8.835, 5.768, 2.733], [10.674, 6.764, 12.591], [6.466, 13.032, 2.944], [3.195, 13.929, 3.821], [13.045, 2.128, 8.485], [12.896, 11.508, 2.503], [5.736, 5.358, 4.574], [12.309, 4.062, 0.624], [7.752, 11.599, 0.369], [7.398, 7.944, 13.625], [10.792, 1.68, 4.663]], "Si": [[0.252, 10.176, 3.752], [11.984, 3.654, 9.813], [5.246, 13.405, 4.832], [0.46, 0.463, 13.679], [0.386, 7.13, 1.711], [0.525, 8.08, 9.079], [7.6, 9.523, 1.312], [2.369, 6.063, 8.467], [8.471, 7.639, 3.973], [4.622, 4.111, 10.553], [9.143, 9.216, 6.671], [5.348, 5.002, 13.083], [11.47, 0.713, 9.403], [10.625, 11.823, 7.216], [5.252, 8.192, 0.402], [8.911, 11.341, 12.384], [7.019, 2.389, 0.515], [4.545, 11.958, 7.911], [11.43, 12.839, 12.209], [0.015, 10.545, 6.453], [12.052, 6.427, 10.767], [12.328, 6.306, 0.131]]}}, "run_times": ["melt and quench on a learned NEP in LAMMPS, and an anneal on PET-MAD-S 1.6, 6 runs (100 atoms): 760 to 1,229 s each on 4 vCPUs (AMD EPYC, Intel Xeon).", "r²SCAN+rVV10 relaxation in VASP, 6 runs (100 atoms): 647 to 1,051 s each on 16 vCPUs (AMD EPYC).", "r²SCAN response to a field in VASP, 3 runs (100 atoms): 1,634 to 2,066 s each on 16 vCPUs (AMD EPYC).", "r²SCAN+rVV10 force constants in VASP, 3 runs (100 atoms): 495 to 688 s each on 16 vCPUs (AMD EPYC, Intel Xeon).", "r²SCAN+rVV10 elastic constants in VASP, 6 runs (100 atoms): 790 to 1,289 s each on 16 vCPUs (AMD EPYC, Intel Xeon).", "HSE06 levels in VASP, 4 runs (100 atoms): 121 to 217 s each on 16 vCPUs (AMD EPYC, Intel Xeon).", "r²SCAN optical spectrum in VASP, 4 runs (100 atoms): 442 to 619 s each on 16 vCPUs (AMD EPYC, Intel Xeon).", "r²SCAN response to a field in VASP, with no result: 126 s on 16 vCPUs (AMD EPYC)."]}